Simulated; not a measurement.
{"formula": "TiCuGa", "space_group": "P6_3/mmc", "property": "orbital make-up of the electronic states", "method": {"name": "r²SCAN, with Löwdin's projections of the states", "program": "our DFT code", "known_error": "In our tests on 61 crystals, our DFT code and VASP agreed within 0.05 eV on a centre and 1 point on a share nine times in ten, but another choice of orbitals often changes a share by 10 to 60% of itself, and typically moves a centre by 0.1 eV, or by 0.3 for an early metal's d and 0.7 for a metal's p."}, "notes": ["Our DFT code projects the states on free atoms' orbitals, made orthogonal by Löwdin's method, and our own script averages over energy, so counts and shares are approximate.", "A shell's centre is the mean energy of the middle 80% of its filled states, over all its element's atoms, and its marks are the means around their 10% and 90% points. Its count includes its share of the bonds, so a formally empty shell has one too.", "Energies are from the Fermi level, and states are counted down to −12 eV, or −17 for Ti 3d, Ga 4s and Ga 4p. A shell may have gaps between its marks, so its centre is a mean and needn't be a level. Weight in a distant band can pull a mark far out, and the centre too.", "Densities of states are of both spins, and are converged to about 5%, except beside narrow peaks and in dips. Those at the Fermi level are averaged over about 0.1 eV, so beside a steep edge they take in its tail.", "The rest of the states lies in shells that aren't named, such as most elements' outer s, or in no orbital, as between the atoms. Most metals' empty p shells aren't projected on, so their neighbours' counts and shares take in part of that weight.", "The remaining notes are on the crystal's structure and ground state.", "r²SCAN can give a metal moments that are too large, or that the real one lacks, and can choose the wrong order."], "values": {"filled_shells": {"Ti 3d": {"electrons_per_atom": 2.9, "centre_eV": -1.82, "lower_mark_eV": -5.1, "upper_mark_eV": -0.3}, "Cu 3d": {"electrons_per_atom": 9.6, "centre_eV": -3.65, "lower_mark_eV": -4.4, "upper_mark_eV": -2.6}, "Ga 4s": {"electrons_per_atom": 1.3, "centre_eV": -7.08, "lower_mark_eV": -9.0, "upper_mark_eV": -2.8}, "Ga 4p": {"electrons_per_atom": 2.8, "centre_eV": -3.01, "lower_mark_eV": -6.2, "upper_mark_eV": -0.8}}, "states_at_the_fermi_level_per_eV_per_atom": 0.61, "mean_states_per_eV_per_atom_in_ranges_from_the_fermi_level": {"−1.5 to 0 eV": 0.59, "−0.3 to 0 eV": 0.45, "0 to 0.3 eV": 0.67, "0 to 1.5 eV": 0.8}, "shares_at_the_fermi_level_percent": {"Ti 3d": 69, "Ga 4p": 14, "Cu 3d": 10, "Ga 4s": 1, "the rest": 7}, "states_at_the_fermi_level_per_eV_per_atom_of_its_element": {"Ti 3d": 1.25, "Cu 3d": 0.18, "Ga 4s": 0.012, "Ga 4p": 0.26}}, "structure": {"cell": {"a": 4.159, "c": 5.748}, "sites": [["Ti", "2a", 0, 0, 0], ["Cu", "2c", "1/3", "2/3", 0.25], ["Ga", "2d", "1/3", "2/3", 0.75]], "relaxed_in": "r²SCAN", "starting_structure": "a calculated one from the Alexandria database"}, "ground_state": {"method": "r²SCAN", "program": "our DFT code", "energy_above_hull_meV_per_atom": 0, "magnetic_order": "antiferromagnetic"}, "notes_on_the_results": {"notes": ["Within 1.5 eV of the Fermi level the density of states, per eV and atom and averaged over about 0.1 eV, is highest (1.19) at +1.05 eV. Within 1.5 eV of the Fermi level it is lowest (0.42) at −0.20 eV."]}, "run_times": {"this_property": ["Our DFT code, r²SCAN single point with density of states (12 atoms, 270 k-points, 1,728-point k-mesh for the density of states, spin-polarised): 46 s on 16 vCPUs (AMD EPYC)."]}}